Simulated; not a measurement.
{"formula": "BaSrTeSe", "space_group": "R3m", "property": "large polarons", "method": {"name": "r²SCAN+rVV10, by Fröhlich's model and Feynman's solution of it, from the band masses, the Born charges and the vibrations at Γ, with the response to a field in r²SCAN", "program": "dft", "known_error": "In our tests on six simple semiconductors and halides, the electrons' coupling lay within 20% of the value that follows from measurements in five (listed by Devreese, arXiv:cond-mat/0004497) and was half of it in CuCl (whose measured phonon we took from memory), and holes, edges of d or f bands and compounds of Pb, Bi or Po weren't tested."}, "notes": ["Spin–orbit coupling is left out. Where an edge is made of the levels of Te or Se, other than s levels, it can change that carrier's mass severalfold, and the other values change with the mass.", "Masses are in electron masses, at the polar phonons' energy from each band edge, and α is the Fröhlich coupling. The model leaves out short-range forces, which can trap a carrier whatever its α.", "Here k is in the reciprocal vectors of the cell that is given.", "The remaining notes are on the crystal's structure and ground state.", "The gap in r²SCAN+rVV10 is typically 20 to 30% too narrow, by our tests.", "With spin–orbit coupling a gap in r²SCAN+rVV10 is usually too narrow, so it needn't be nearer the real one than the gap without."], "structure": {"cell": {"a": 4.682, "c": 23.055}, "sites": [["Ba", "3a", 0, 0, 0], ["Sr", "3a", 0, 0, 0.49], ["Te", "3a", 0, 0, 0.2403], ["Se", "3a", 0, 0, 0.749]], "relaxed_in": "r²SCAN+rVV10", "starting_structure": "a calculated one from the Alexandria database"}, "values": {"electron_frohlich_coupling": 1.72, "electron_polaron_binding_meV": 37, "electron_polaron_mass_m_e": 0.56, "hole_frohlich_coupling": 2.07, "hole_polaron_binding_meV": 45, "hole_polaron_mass_m_e": 1.0, "mean_longitudinal_polar_phonon_meV": 21}, "ground_state": {"method": "r²SCAN+rVV10", "program": "dft", "energy_above_hull_meV_per_atom": 39, "magnetic_order": "none"}, "notes_on_the_results": {"notes": ["ε∞ is 5.15 and ε₀ is 11.0, and 1/ε∞ − 1/ε₀, as a mean over directions, is 0.104. The longitudinal polar modes that screen most lie at about 21 meV.", "Electrons, at the zone-boundary point k = (0, 0.5, 1): the conductivity mass is 0.38, and α uses ⟨√m⟩² = 0.43. Summed over the polar modes, α is 1.72, and with a mean phonon of 21 meV the length √(ħ/2mω) is 20.6 Å. The polaron is bound by 37.1 meV, and its mass is 0.56. With the band's anisotropy, the coupling is taken to add to the polaron's mass as α = 1.95 would in a round band. By direction and band, the masses run from about 0.28 to 1.3 or more, so one mass stands for them only roughly.", "Holes, at Γ: the conductivity mass is 0.66, and α uses ⟨√m⟩² = 0.62, over 2 bands. Summed over the polar modes, α is 2.07, and with a mean phonon of 21 meV the length √(ħ/2mω) is 17.1 Å. The polaron is bound by 44.8 meV, and its mass is 1.0. The bands' mixing, which is left out, would make the polaron heavier. By direction and band, the masses run from about 0.23 to 1.3 or more, so one mass stands for them only roughly."]}, "run_times": {"this_property": ["r²SCAN+rVV10 finite-difference Γ-point phonons with their ground state (4 atoms, 108 k-points): 14 s on 16 vCPUs (AMD EPYC).", "r²SCAN DFPT permittivity and Born charges with their ground state (4 atoms, 108 k-points, further k-points of its own for the field's response): 67 s on 4 vCPUs (Intel Xeon).", "r²SCAN+rVV10 single point with band energies, 2 runs (4 atoms, 64 k-points): 20 s (bands at 56 k-points) and 29 s (bands at 98 k-points) on 4 vCPUs (Intel Xeon).", "Together these used 11 vCPU-minutes."]}}